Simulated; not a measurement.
{"material": "amorphous SiO₂/largely crystalline HfO₂ with an oxide layer of V, at 10.9×10¹⁴ cations/cm²", "family": "thinner and thicker dipole layers between amorphous silica and largely crystalline hafnia", "design": {"dopant": "V", "codopant": null, "share": 50, "cations": 12}, "added_cations_1e14_per_cm2": {"V": 10.88}, "method": "Learned potentials made this structure. NEP89 quenched the two films, and PET-MAD relaxed them, and then, with every mass set to 25 u, melted the middle of the stack at 5000 K, held it at 3200 K for 4.5 ps, cooled it to 1400 K in 9 ps and then to 100 K, and relaxed it. r²SCAN at 500 eV (PAW, Γ point, dipole correction) then relaxed it for up to 12 steps, towards 0.12 eV/Å. Atoms tagged 0 stayed where the potentials put them, and those tagged 2 moved as one body. The undoped stacks' and crystalline oxides' values were calculated beforehand in the DFT code, with the same PAW files. A threshold shift is the vacuum step of a blank, which is the same stack with a layer of HfO₂, less this stack's. Each film's order is measured by the strongest Bragg peak of its outermost 12 cations, which is 1 in a perfect crystal. With only that many atoms, even a glass has a sizeable peak by chance. They are mostly atoms that are held during the melt, so either film can be less ordered nearer the layer. A cell counts only if a chain of bonds to oxygen joins the silica to the hafnia. By our own rule, a bond is within 1.25 times the sum of two covalent radii, or 3.1 Å for Ag, Cd, Hg, Tl, Pb, Bi and Po. This test wasn't applied to the blank's cells, or to those of the check against measurements. The blank's layer has as many cations as this one. What HSE06 adds to the blank is taken from a blank with eight.", "check_against_measurements": "At this dose the method failed its check. With La, Al and Y, mean shifts from the blank were 0.37 V off, where predicting no shift gives 0.29, though the three came out in the measured order. From the stack with no layer, which wasn't the check's zero, they were 0.20 V off. The measured values were interpolated or scaled from other doses, and the other elements and quantities are unchecked at this one. No measured shift was compared for V.", "limits": "There is no silicon channel, gate metal or fixed charge, and the layer was put at the interface by hand. The potentials have no explicit long-range electrostatics. PET-MAD's energies favour large dipoles more than r²SCAN's do, so it probably exaggerates differences between layers. The slab's free faces can set its gap. The melt's height is fixed by an assumed volume for each oxide, which the added thickness mostly repeats.", "zero_of_the_shifts": "The blank only adds HfO₂ to HfO₂, which should shift nothing, yet its vacuum step lies 0.41 ± 0.05 V from that of the stack with no layer, for an unknown cause. So the zero of these shifts is unsure by about that much, and those from the blank were mostly more negative than the measured ones.", "threshold_shift_of_all_cells_V": {"mean": -0.652, "standard_error": 0.079, "cells": 111, "mean_from_the_stack_with_no_layer": -0.259}, "r2SCAN": {"vacuum_step_hafnia_less_silica_eV": -1.461, "slab_gap_eV": 1.996, "highest_filled_state_shares": {"O": 0.95, "Si": 0.0, "Hf": 0.04, "V": 0.01}, "lowest_empty_state_shares": {"O": 0.24, "Si": 0.01, "Hf": 0.0, "V": 0.75}, "threshold_shift_V": -0.343, "largest_force_left_eV_per_angstrom": 0.692, "dopants": {"V": {"effective_coordination_number": 3.94, "oxygen_bond_angstrom": 1.729, "share_of_its_oxygens_on_Si": 0.24, "share_of_its_oxygens_on_Hf": 0.38}}, "strongest_Bragg_peak_of_the_outermost": {"Hf": 1.0, "Si": 0.52}, "fewest_bonds_to_cut_to_part_the_films": 6, "Si_O_Si_bridges": 43, "oxygens_on_one_Si": 10, "O_O_bonds": 0}, "structure_from_the_learned_potentials": {"cell_angstrom": [10.5, 10.5, 32.0], "elements": "O O Si O O O O O O Si Si O Si Si Si O O O Si O O O Si O O O Si Si O O Si O O O Si O Si O O Si O O O O O Si O Si O Si Si O O Si Si Si O O O O O Si O O O O Si Si O O O O Hf Hf O Hf O O Hf O Hf O O Hf Hf O Hf O Hf O O O O O O Hf O O O O O Hf O Hf O O Hf Hf O O Hf O O O O O O O O O Hf O O O O Hf O O Hf Hf Hf O O Hf O Hf Hf O O O O O Hf O V O O O O O V O V O V O O O O V O O V O O V O O O O O O V O O O O V O O O O V V V O", "tags": "100001000111110101000100000111101001000111011101100111001001000100101010111212121111222121222211111122111121212122212122121122121111222222221122111111111111111111111111111111111111111111", "positions_angstrom": [[5.542, 4.339, 10.429], [2.27, 1.735, 8.614], [4.449, 5.534, 6.416], [8.019, 7.15, 5.424], [8.524, 3.012, 6.648], [0.492, 4.179, 10.668], [5.318, 6.712, 5.675], [0.569, 9.319, 8.864], [6.514, 10.289, 7.914], [2.696, 0.754, 9.833], [1.469, 7.038, 11.882], [5.942, 8.848, 10.065], [8.086, 1.482, 12.076], [1.394, 10.099, 12.078], [6.81, 8.898, 8.731], [6.691, 8.129, 12.409], [5.598, 1.404, 6.051], [8.343, 9.006, 9.326], [6.651, 0.181, 6.316], [6.735, 7.722, 7.622], [9.37, 0.597, 8.067], [2.592, 0.191, 12.983], [8.494, 4.187, 7.761], [1.124, 5.967, 8.539], [9.398, 8.479, 7.115], [2.342, 7.92, 7.393], [1.857, 1.486, 7.026], [9.515, 3.538, 10.427], [3.725, 1.399, 10.936], [7.768, 8.001, 14.889], [7.971, 2.045, 15.084], [7.057, 4.287, 8.461], [9.402, 9.635, 15.798], [2.818, 5.676, 6.322], [5.484, 4.293, 8.806], [8.51, 1.418, 13.671], [4.62, 2.615, 6.549], [8.17, 0.663, 5.879], [8.886, 5.684, 7.345], [6.373, 9.453, 11.51], [1.844, 8.58, 11.776], [6.426, 4.913, 12.877], [1.88, 10.378, 6.794], [9.773, 0.208, 18.206], [9.305, 2.085, 11.155], [1.018, 5.622, 10.122], [4.791, 5.529, 8.012], [1.13, 7.133, 14.888], [5.072, 10.154, 12.096], [1.972, 9.331, 8.028], [1.638, 6.504, 7.073], [8.249, 4.438, 10.952], [0.026, 10.163, 12.949], [6.744, 4.088, 11.533], [9.27, 1.555, 6.744], [6.573, 7.714, 6.002], [0.121, 6.731, 10.98], [0.367, 1.914, 6.467], [4.869, 4.063, 5.816], [4.52, 1.526, 13.843], [4.868, 2.918, 8.15], [9.285, 6.987, 6.462], [3.149, 9.836, 9.02], [6.812, 2.48, 11.876], [9.59, 3.572, 8.789], [6.321, 9.27, 5.529], [4.008, 0.796, 12.473], [9.541, 9.507, 8.371], [1.358, 0.452, 10.719], [3.066, 2.214, 6.229], [2.394, 6.032, 10.953], [0.346, 6.641, 6.071], [4.594, 4.797, 22.289], [8.5, 4.626, 22.474], [5.242, 9.319, 14.449], [3.088, 0.852, 25.039], [1.256, 2.082, 17.941], [8.338, 9.944, 24.56], [4.948, 9.773, 22.489], [6.586, 7.539, 26.574], [10.06, 1.919, 21.155], [8.643, 6.003, 21.045], [10.136, 5.919, 22.976], [6.6, 1.892, 20.558], [10.087, 6.1, 25.05], [3.084, 4.726, 26.524], [8.341, 3.435, 26.147], [3.233, 8.679, 22.063], [4.839, 8.687, 26.144], [10.062, 0.543, 22.861], [1.339, 7.216, 24.758], [4.836, 1.97, 24.754], [4.838, 7.218, 24.756], [3.086, 9.976, 26.507], [0.17, 7.8, 17.693], [8.302, 9.826, 22.406], [3.043, 4.885, 20.638], [10.212, 3.364, 22.559], [1.782, 10.118, 17.707], [0.981, 8.379, 20.938], [10.086, 7.538, 26.573], [3.088, 6.099, 25.05], [3.123, 0.546, 22.941], [1.391, 4.538, 22.27], [7.981, 3.065, 21.422], [6.339, 4.928, 16.498], [6.587, 6.102, 25.047], [3.196, 1.889, 21.347], [10.092, 2.285, 26.567], [4.901, 0.585, 21.003], [8.338, 8.69, 26.145], [6.637, 0.56, 22.941], [8.343, 4.694, 24.567], [1.342, 1.97, 24.748], [1.333, 9.941, 24.56], [6.605, 5.548, 22.729], [6.59, 9.982, 26.516], [1.366, 0.73, 21.073], [4.843, 9.942, 24.561], [10.092, 4.728, 26.525], [1.378, 9.767, 22.416], [3.088, 2.282, 26.574], [1.142, 5.196, 18.146], [1.35, 8.76, 14.895], [4.833, 4.692, 24.568], [4.837, 3.435, 26.149], [6.471, 3.184, 18.903], [6.588, 4.728, 26.518], [2.786, 7.007, 20.91], [6.823, 7.042, 20.879], [2.48, 3.794, 18.878], [2.922, 5.984, 22.906], [8.336, 7.218, 24.756], [10.09, 0.85, 25.04], [6.588, 2.288, 26.57], [1.338, 8.685, 26.145], [6.588, 0.853, 25.042], [3.09, 7.536, 26.576], [10.087, 9.98, 26.515], [8.339, 1.969, 24.754], [3.061, 3.188, 16.717], [3.001, 3.338, 22.741], [1.34, 3.434, 26.146], [1.338, 4.69, 24.565], [5.599, 9.818, 18.649], [8.351, 0.639, 20.91], [10.094, 6.785, 15.34], [6.037, 8.53, 19.636], [4.646, 3.968, 14.688], [4.84, 6.555, 21.175], [6.104, 4.717, 14.711], [3.362, 1.995, 19.259], [6.362, 7.938, 14.118], [3.953, 10.156, 18.68], [2.719, 0.868, 17.808], [1.45, 6.556, 13.43], [0.901, 0.906, 15.344], [3.758, 0.814, 16.184], [6.566, 0.645, 18.863], [5.953, 4.649, 18.235], [6.662, 1.118, 15.532], [10.09, 8.473, 22.925], [3.412, 2.643, 15.142], [7.4, 3.502, 14.721], [1.339, 3.142, 20.609], [5.29, 0.1, 15.578], [2.178, 2.998, 14.243], [9.494, 2.55, 19.234], [8.072, 7.609, 17.387], [2.151, 6.638, 16.068], [8.996, 2.117, 16.309], [6.621, 5.862, 19.193], [0.234, 10.105, 14.737], [0.891, 6.078, 20.958], [8.698, 8.338, 20.912], [7.613, 0.006, 11.589], [5.588, 6.52, 14.585], [9.301, 7.97, 16.475], [6.559, 8.538, 22.349], [5.124, 3.094, 21.365], [2.698, 7.293, 18.858], [5.69, 9.549, 16.855], [1.554, 6.771, 17.731], [10.072, 7.362, 21.569], [9.96, 1.728, 17.829], [4.274, 4.709, 18.377]]}, "structure_after_r2SCAN": {"cell_angstrom": [10.5, 10.5, 32.0], "elements": "O O Si O O O O O O Si Si O Si Si Si O O O Si O O O Si O O O Si Si O O Si O O O Si O Si O O Si O O O O O Si O Si O Si Si O O Si Si Si O O O O O Si O O O O Si Si O O O O Hf Hf O Hf O O Hf O Hf O O Hf Hf O Hf O Hf O O O O O O Hf O O O O O Hf O Hf O O Hf Hf O O Hf O O O O O O O O O Hf O O O O Hf O O Hf Hf Hf O O Hf O Hf Hf O O O O O Hf O V O O O O O V O V O V O O O O V O O V O O V O O O O O O V O O O O V O O O O V V V O", "tags": "100001000111110101000100000111101001000111011101100111001001000100101010111212121111222121222211111122111121212122212122121122121111222222221122111111111111111111111111111111111111111111", "positions_angstrom": [[5.528, 4.354, 10.426], [2.27, 1.735, 8.614], [4.449, 5.534, 6.416], [8.019, 7.15, 5.424], [8.524, 3.012, 6.648], [0.461, 4.273, 10.683], [5.318, 6.712, 5.675], [0.569, 9.319, 8.864], [6.514, 10.289, 7.914], [2.727, 0.753, 9.787], [1.505, 7.165, 11.861], [5.944, 8.866, 10.072], [8.076, 1.556, 12.109], [1.389, 10.196, 12.015], [6.81, 8.898, 8.731], [6.841, 8.201, 12.404], [5.598, 1.404, 6.051], [8.343, 9.01, 9.329], [6.651, 0.181, 6.316], [6.735, 7.722, 7.622], [9.37, 0.597, 8.067], [2.599, 0.31, 12.908], [8.494, 4.187, 7.761], [1.124, 5.967, 8.539], [9.398, 8.479, 7.115], [2.342, 7.92, 7.393], [1.857, 1.486, 7.026], [9.505, 3.594, 10.431], [3.837, 1.357, 10.802], [8.074, 7.992, 14.811], [7.977, 2.223, 15.113], [7.057, 4.287, 8.461], [9.273, 9.97, 15.803], [2.818, 5.676, 6.322], [5.484, 4.293, 8.806], [8.487, 1.434, 13.73], [4.62, 2.615, 6.549], [8.17, 0.663, 5.879], [8.886, 5.684, 7.345], [6.38, 9.483, 11.512], [1.892, 8.698, 11.695], [6.389, 5.049, 12.835], [1.88, 10.378, 6.794], [9.872, 0.714, 18.365], [9.305, 2.164, 11.209], [1.02, 5.699, 10.14], [4.791, 5.529, 8.012], [1.203, 7.5, 14.859], [5.043, 10.071, 12.151], [1.972, 9.331, 8.028], [1.638, 6.504, 7.073], [8.238, 4.51, 10.932], [-0.064, 10.238, 12.728], [6.738, 4.167, 11.53], [9.27, 1.555, 6.744], [6.573, 7.714, 6.002], [0.146, 6.838, 10.979], [0.367, 1.914, 6.467], [4.869, 4.063, 5.816], [4.58, 1.754, 13.515], [4.868, 2.918, 8.15], [9.285, 6.987, 6.462], [3.149, 9.836, 9.02], [6.834, 2.585, 11.942], [9.59, 3.572, 8.789], [6.321, 9.27, 5.529], [4.035, 0.8, 12.336], [9.541, 9.507, 8.371], [1.378, 0.553, 10.664], [3.066, 2.214, 6.229], [2.401, 6.106, 10.964], [0.346, 6.641, 6.071], [4.377, 5.172, 22.268], [8.283, 5.044, 22.41], [5.654, 9.415, 14.587], [2.866, 1.285, 24.964], [1.085, 2.798, 17.931], [8.115, 10.377, 24.485], [4.753, 10.119, 22.43], [6.364, 7.972, 26.499], [9.833, 2.335, 21.114], [8.43, 6.389, 20.949], [9.912, 6.373, 22.892], [6.406, 2.272, 20.607], [9.865, 6.533, 24.975], [2.861, 5.159, 26.449], [8.118, 3.868, 26.072], [3.015, 9.084, 22.042], [4.616, 9.12, 26.069], [9.846, 0.96, 22.804], [1.116, 7.649, 24.683], [4.614, 2.404, 24.678], [4.616, 7.651, 24.681], [2.863, 10.409, 26.432], [0.316, 8.368, 17.606], [8.099, 10.212, 22.336], [2.897, 5.299, 20.608], [9.988, 3.799, 22.52], [1.601, 10.971, 17.073], [0.779, 8.775, 20.893], [9.864, 7.971, 26.498], [2.865, 6.532, 24.975], [2.952, 0.963, 22.845], [1.162, 4.961, 22.267], [7.77, 3.437, 21.452], [6.32, 5.024, 16.492], [6.364, 6.535, 24.972], [2.935, 2.326, 21.282], [9.869, 2.718, 26.492], [4.693, 0.831, 20.782], [8.115, 9.123, 26.07], [6.376, 1.002, 22.795], [8.12, 5.127, 24.492], [1.119, 2.403, 24.673], [1.111, 10.375, 24.485], [6.396, 5.935, 22.652], [6.368, 10.415, 26.441], [1.144, 1.137, 21.013], [4.621, 10.376, 24.486], [9.87, 5.161, 26.45], [1.167, 10.186, 22.348], [2.865, 2.715, 26.499], [1.122, 5.753, 17.993], [1.161, 9.134, 14.75], [4.611, 5.125, 24.493], [4.615, 3.868, 26.074], [6.215, 3.7, 19.05], [6.366, 5.162, 26.443], [2.587, 7.424, 20.892], [6.581, 7.428, 20.838], [2.236, 4.303, 18.938], [2.699, 6.395, 22.856], [8.114, 7.652, 24.681], [9.867, 1.284, 24.966], [6.365, 2.721, 26.495], [1.116, 9.119, 26.07], [6.365, 1.286, 24.967], [2.868, 7.969, 26.501], [9.865, 10.413, 26.44], [8.117, 2.403, 24.679], [3.067, 2.879, 16.443], [2.764, 3.756, 22.712], [1.118, 3.868, 26.071], [1.116, 5.124, 24.49], [5.227, 10.431, 19.0], [8.165, 1.024, 20.853], [10.281, 6.996, 15.474], [5.671, 9.046, 19.851], [4.651, 4.128, 14.682], [4.623, 6.96, 21.208], [6.149, 4.854, 14.682], [3.186, 2.514, 19.222], [6.607, 8.028, 14.126], [3.636, 10.675, 18.448], [2.68, 1.519, 17.555], [1.506, 6.805, 13.442], [0.659, 1.296, 14.829], [3.956, 0.826, 15.903], [6.358, 1.149, 18.844], [5.714, 5.048, 18.18], [6.684, 1.388, 15.678], [9.868, 8.896, 22.847], [3.563, 2.678, 14.724], [7.473, 3.684, 14.629], [1.152, 3.567, 20.631], [5.487, 0.137, 15.824], [2.313, 3.16, 13.913], [9.261, 3.057, 19.244], [8.229, 7.871, 17.406], [2.343, 7.22, 16.005], [9.042, 2.414, 16.288], [6.262, 6.389, 19.072], [-0.037, 10.422, 14.525], [0.692, 6.459, 20.884], [8.47, 8.731, 20.854], [7.552, 0.114, 11.574], [5.749, 6.65, 14.605], [9.376, 8.288, 16.419], [6.378, 8.913, 22.39], [4.888, 3.392, 21.44], [2.722, 7.785, 18.867], [5.712, 9.786, 17.214], [1.653, 7.31, 17.644], [9.858, 7.754, 21.495], [9.886, 2.222, 17.893], [4.011, 5.039, 18.137]]}, "notes_on_the_results": {"note": "This is one small cell. Its step scatters from cell to cell by 0.6 to 1.2 V, depending on the layer, so only the mean of many is a prediction. A state's shares are as the DFT code divides it among the atoms, and another division would give other shares. In 27 of the 111 cells in the mean, cutting 3 bonds or fewer would part the two films. The other 84 have a mean shift of −0.61 ± 0.08 V."}, "run_times": ["melt and quench of 2 cells with the learned potential PET-MAD, 64 runs (186 atoms): 2,496 to 8,073 s each on 4 vCPUs (AMD EPYC, Intel Xeon).", "r²SCAN relaxation, 127 runs (186 atoms): 136 to 1,476 s each on 16 vCPUs (AMD EPYC, Intel Xeon).", "HSE06 single point, 4 runs (186 atoms): 783 to 1,793 s each on 16 vCPUs (AMD EPYC, Intel Xeon)."]}